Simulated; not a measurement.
{"formula": "La2In", "space_group": "P-6m2", "property": "surface energy and work function", "of": {"face": "(1 1 -2 0)", "termination": "La2In, with La2In at 2.85 Å beneath it as cut"}, "method": {"name": "r²SCAN on a slab", "program": "dft", "known_error": "In our r²SCAN tests on four faces of Fe and Ni, work functions were 0.25 to 1.0 eV too low, and Fe's mean surface energy matched measurement; other magnets' are untested."}, "notes": ["The slab was started in the crystal's magnetic order, and no other was tried at the face.", "The surface stress is rough: in our test on one face of a metal, it went from 0.8 to 1.9 N/m with the mesh and the thickness.", "The moments are sizes, for each element's outermost atoms, however deep those lie. Each is within a sphere whose radius is about 0.4 of its atom's shortest bond, so a change in that bond at the face changes the value by that alone.", "The cut breaks 17.1 La–In (3.29 to 3.82 Å) and 11.4 La–La (3.67 to 3.82 Å) bonds per nm², for the two new faces together.", "The slab is bare and stoichiometric. A learned potential (PET-OMat) chose its cut and starting positions, from which r²SCAN relaxed it, with its middle held. A reconstruction may have been missed, and no other thickness was tried."], "caution": "Some of these results are doubtful; see the notes after them.", "values": {"surface_energy_J_per_m2": 0.79, "work_function_eV": 3.23, "tensile_surface_stress_averaged_over_directions_N_per_m": 1.1, "outer_atoms_move_out_from_slab_middle_A": {"La": {"least": -0.3, "greatest": 0.23}, "In": -0.07}, "moment_within_spheres_of_topmost_atoms_μB": {"La": 0.16}, "their_moment_within_spheres_in_the_crystal_μB": {"La": {"least": 0, "greatest": 0.34}}}, "structure": {"cell": {"a": 5.706, "c": 7.082}, "sites": [["La", "1a", 0, 0, 0], ["La", "1d", "1/3", "2/3", 0.5], ["La", "2i", "2/3", "1/3", 0.2278], ["In", "1b", 0, 0, 0.5], ["In", "1c", "1/3", "2/3", 0]], "relaxed_in": "r²SCAN", "starting_structure": "a calculated one from the Materials Project", "slab": {"atoms": 48, "thickness_A": 11.4, "surface_cell": {"a": 9.88, "b": 14.16, "gamma": 90.0}}}, "ground_state": {"method": "r²SCAN", "program": "dft", "energy_above_hull_meV_per_atom": 7, "magnetic_order": "antiferromagnetic"}, "notes_on_the_results": {"notes": ["Those differ slightly, which adds to the error of any difference between the runs, and can by itself fail a check.", "The remaining notes are on the crystal's structure and ground state.", "The crystal's relaxation began in space group P6_3/mmc with 6 atoms in the primitive cell, and didn't keep that symmetry.", "DFT often gives a metal weak moments that the real one lacks, so this one's may not be real."]}, "run_times": {"this_property": ["The learned potential PET-OMat, first guess at the structure, which DFT may not use (12 atoms): 9 s on 4 vCPUs (AMD EPYC).", "The learned potential PET-OMat, screening and relaxations of candidate slabs, 3 runs (at most 96 atoms): from 68 s (1 face) to 7.1 min (13 faces) on 16 vCPUs (AMD EPYC), summing to 10 min.", "r²SCAN relaxation in a fixed cell, 5 runs (spin-polarised, cell with vacuum): from 54 s (12 atoms, 49 k-points, 5 steps) to 9.8 min (36 atoms, 21 k-points, 6 steps) on 16 vCPUs (AMD EPYC), summing to 20 min.", "r²SCAN single point, 9 runs (spin-polarised): from 27 s (12 atoms, 500 k-points) to 9.2 min (36 atoms, 40 k-points, cell with vacuum) on 16 vCPUs (AMD EPYC), summing to 30 min.", "r²SCAN relaxation in a fixed cell, with its SCF unconverged (24 atoms, 28 k-points, spin-polarised, cell with vacuum): 22 min on 16 vCPUs (AMD EPYC).", "r²SCAN relaxation in a fixed cell (24 atoms, 28 k-points, spin-polarised, cell with vacuum, 8 steps): 90 min on 32 vCPUs (AMD EPYC).", "Together these used 70 vCPU-hours.", "These runs were for 5 cuts of its faces together."]}}